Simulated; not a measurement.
{"formula": "AlPSe4", "space_group": "P-42c", "property": "second-order optical susceptibility", "method": {"name": "r²SCAN perturbation theory to third order, for the electrons at low frequency with the ions held, on the structure from r²SCAN+rVV10", "program": "The DFT code, with our own scripts for the figures over directions", "known_error": "In our tests on 17 crystals with gaps over 1.5 eV in r²SCAN, a main entry was typically 15% from the one measured with infrared light and at worst 3 times it, in NaNO₂, and small entries were far rougher."}, "notes": ["The response has local fields but no excitons, and keeps r²SCAN's own gap, which is about 1.8 eV on its k-mesh, though a mesh can miss the band edges.", "d is half of χ⁽²⁾, in Voigt's notation with x, y and z along a, b and c. Symmetry, and Kleinman's at low frequency, gives the entries that aren't listed, and all change sign in the inverted crystal.", "A powder's d is Kurtz and Perry's root mean square over orientations, which ignores phase matching. The largest d is a size, without its sign.", "Miller's ratio is the powder's d over the cube of the mean linear susceptibility.", "The remaining notes are on the crystal's structure and ground state.", "The gap in r²SCAN+rVV10 is typically 20 to 30% too narrow, by our tests."], "values": {"powder_d_pm_per_V": 24.0, "largest_d_with_pump_and_harmonic_polarised_alike_pm_per_V": 32.8, "light_polarised_for_that_d": "at θ = 55° from z and φ = 45° from x", "d_pm_per_V": {"d14": 28.4}, "refractive_indices_for_light_polarised": {"across c": 2.318, "along c": 2.343}, "miller_ratio_pm_per_V": 0.28}, "structure": {"cell": {"a": 6.046, "c": 9.042}, "sites": [["Al", "2a", 0, 0, 0.25], ["P", "2b", 0.5, 0, 0.25], ["Se", "8n", 0.2048, 0.271, 0.6134]], "relaxed_in": "r²SCAN+rVV10", "starting_structure": "a guess, made by putting other elements into another crystal's structure, and relaxing or resizing it with learned potentials"}, "ground_state": {"method": "r²SCAN+rVV10", "program": "dft", "energy_above_hull_meV_per_atom": 0, "magnetic_order": "none"}, "run_times": {"this_property": ["r²SCAN DFPT Raman tensors and χ⁽²⁾ with their ground state (12 atoms, 48 k-points, further k-points of its own for the field's response): 33 s on 16 vCPUs (AMD EPYC)."]}}